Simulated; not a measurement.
{"formula": "Zr4TaFe5", "space_group": "P4/mmm", "property": "Bader charges", "method": {"name": "r²SCAN, with Bader's analysis of the density", "program": "our DFT code", "known_error": "In our tests on over 100 crystals, our DFT code's and VASP's mean charges of an element differed by 0.01 e in the median, and by about 0.3 e at most, in perchlorates, where our DFT code's match a calculation with all the electrons."}, "notes": ["Sites are numbered by element in the order of the structure's list, and are given only where an element's atoms differ by 0.05 e or more.", "A Bader charge is not an oxidation state: in a salt it's usually smaller, and in an alloy it also counts how the atoms share the space.", "Our own script averages the atoms' charges, and gives any maximum of the density on a bond between two like atoms of a non-metal or metalloid to those atoms.", "Electrons between the atoms, as in an electride, count as an atom's unless the density has a maximum there.", "The values leave out spin–orbit coupling.", "The remaining notes are on the crystal's structure and ground state.", "r²SCAN puts the magnetic metals Cr, Fe and Co too low in energy beside many of their compounds, so one that has been made can seem unstable, most of all where that element is among its competing phases.", "r²SCAN can give a metal moments that are too large, or that the real one lacks, and can choose the wrong order."], "caution": "The crystal's structure or ground state is in some doubt; see the notes after the results.", "structure": {"cell": {"a": 3.14, "c": 15.961}, "sites": [["Zr", "2g", 0, 0, 0.1978], ["Zr", "2g", 0, 0, 0.3991], ["Ta", "1a", 0, 0, 0], ["Fe", "1d", 0.5, 0.5, 0.5], ["Fe", "2h", 0.5, 0.5, 0.091], ["Fe", "2h", 0.5, 0.5, 0.2969]], "relaxed_in": "r²SCAN", "starting_structure": "a guess, made by putting other elements into a known structure and scaling its cell"}, "values": {"mean_charges_e": {"Zr": 1.23, "Ta": 0.78, "Fe": -1.14}, "charges_of_unlike_sites_e": {"Fe1": -1.24, "Fe2": -0.99, "Fe3": -1.25}, "mean_basin_volumes_Å3": {"Zr": 14.2, "Ta": 15.4, "Fe": 17.0}}, "ground_state": {"method": "r²SCAN", "program": "our DFT code", "energy_above_hull_meV_per_atom": 120, "magnetic_order": "antiferromagnetic"}, "notes_on_the_results": {"notes": ["The remaining notes are on the crystal's structure and ground state.", "In its magnetic order, a distortion strains the crystal by up to 1.0%, which is averaged out in the structure that is given."]}, "run_times": {"this_property": ["Our DFT code, r²SCAN single point with Bader charges (20 atoms, 256 k-points, spin-polarised): 43 s on 16 vCPUs (AMD EPYC)."]}}